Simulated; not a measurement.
{"subject": "Diffusion of one Co adatom on Ru(0001) with Ag in a quarter of its top layer", "series": ["Adatoms on Ru(0001) with Ag in a quarter of its top layer, in which the adatom changes", "Co adatoms on Ru(0001), with a solute in a quarter of its top layer, in which the solute changes"], "substrate": "The cell has Ag₄Ru₆₀ and one adatom, in 10.76 × 10.76 Å at 60°, and is 21.9 Å high. It was cut from the hcp crystal (a = 2.691 Å in PBEsol, and r²SCAN+rVV10's c/a of 1.577), with close-packed rows along x, and its lowest 32 atoms are held. The added element's arrangement is a chosen model, p(2×2), and wasn't compared with others, such as mixed, clustered or misfitted ones. The clean slab was relaxed in each semilocal method, also from one random shake, which found nothing lower by over 0.02 eV. No other reconstruction was tried, whatever the real face does.", "method": {"PBEsol": "Plane-wave PAW in the DFT code, with a cutoff of 420 eV (the middle of a smooth one), 3 × 3 k-points centred on Γ, Gaussian smearing of 0.15 eV extrapolated to zero, and a dipole correction. Spin is collinear, with a free moment. Each site and saddle is converged to 0.03 eV/Å on DFT's own forces, and each saddle's DFT curvature along its path is negative or nearly zero, unless a doubt says otherwise. Forces had an SCF tolerance of 1e-6 eV an atom, which is looser than the default. Each energy had the default, and the program's search for lower electronic states. In a magnetic slab that search keeps the order of the slab's moments.", "r²SCAN+rVV10": "Converged in the same way at its own lattice constant (+0.2%), with a cutoff of 510 eV. Its points began at PBEsol's, and it had no search of its own for other sites or paths.", "RPBE": "Converged in the same way at its own lattice constant (+1.6%), with a cutoff of 420 eV. Its points began at PBEsol's, and it had no search of its own for other sites or paths.", "search": "The learned potential PET-OMat-S v1.0.0, corrected to this case's 20 PBEsol points, proposed the structures. From 9 unlike places it found 2 sites and traced 1 path between sites, and 1 exchange with one surface atom, of which DFT followed the lowest if it came within about 0.6 eV of the hops. Every energy here is DFT's, but which sites a saddle joins, and the stability of each point in other directions, rest on that corrected potential. An exchange that DFT didn't follow can still end far below the adatom's lowest site.", "left_out": "The energies have no zero-point or thermal part, and no spin–orbit coupling. The cell is neutral, and the surface has no defects but those named."}, "known_errors": ["No measurement on a strained, capped, alloyed or partly covered metal was compared. Against 87 measured barriers on flat faces, mostly of metals, r²SCAN+rVV10's median error is 26% (0.08 eV), more often too high than too low, which misses our mark of 20%. Between cases that share an adatom or a substrate and differ by over 0.1 eV, it has the right order in 169 of 186 pairs, with a mean error of 47% of the mean difference. The measurements have errors too, and those of different laboratories sometimes differ severalfold. On the 67 that all three have, the median errors are 25% in r²SCAN+rVV10, 26% in PBEsol and 19% in RPBE.", "Against 26 measured adsorption energies of metal atoms, nearly all on metals, r²SCAN+rVV10's median error is 26% (0.53 eV; always guessing the measured median gives 15%), and it binds too strongly in 21. That misses our mark of 10%.", "A harder search from other starts, begun on another potential, was made for 24 random cases of this sort. It changed none of 31 barriers by over 0.03 eV, and 2 more had a value in only one of the searches. Rearranged structures are only met by chance, and it met one over 0.1 eV below the usual search's lowest in 1 of those cases. In one its lowest site was 1.6 eV (20%) higher.", "In 15 random cases on flat metals, two more layers with a finer k-mesh and more vacuum changed barriers by a mean of 0.01 eV (2% of their mean size) and at most 0.03 eV, and adsorption energies by a mean of 0.04 eV (1% or less of their mean size) and at most 0.14 eV. In 1 case the larger cell gave no barrier. In one more the two cells' lowest sites were unlike structures, 2.8 eV apart.", "In 11 random cases on flat metals, a wider cell changed barriers by a mean of 0.01 eV (3% of their mean size) and at most 0.07 eV, and adsorption energies by a mean of 0.04 eV (1% of their mean size) and at most 0.11 eV. In one more the two cells' lowest sites were unlike structures, 1.1 eV apart."], "meanings": "An adsorption energy is from the clean slab and the free atom, and is negative where the atom binds. A barrier for hopping is the highest saddle on the lowest route that was found from the adatom's lowest site to a copy of it, less that site's energy. A structure counts as rearranged, and not as a site, if an atom of the slab has left its place, or if the adatom lies over 2 Å below where it would touch the slab from above (by covalent radii).", "doubts": ["Some of these results are doubtful; see the notes after them."], "energies_eV": {"barrier for hopping, in the easiest direction": {"PBEsol": 1.219, "r²SCAN+rVV10": 0.75, "RPBE": 1.02}, "adsorption energy": {"PBEsol": -5.008, "r²SCAN+rVV10": -4.135, "RPBE": -3.742}}, "agreement_between_methods": ["The barrier for hopping spans 0.469 eV among these 3 methods, or 47% of their mean size.", "The adsorption energy spans 1.266 eV among these 3 methods, or 29% of their mean size.", "They agree on the sign of each energy that more than one of them gives."], "rates_per_second": {"about": "At 25, 100, 250 and 400 °C, for crossing one copy of that saddle from the site that its barrier counts from, by transition-state theory with no tunnelling or recrossing. Every method takes PBEsol's prefactors, which treat the adatom alone, on a held slab, as a quantum harmonic oscillator. The prefactors haven't been checked against measurements, and an error of 0.1 eV in a barrier changes a rate 49-fold at 25 °C and 5.6-fold at 400 °C.", "hopping, in the easiest direction": {"prefactor": "4.8e12, 4.8e12, 4.7e12, 4.7e12 (from vibrations of 4.4, 4.4 and 6.4 THz at the site, and 3.9 and 6.8 THz across the saddle)", "PBEsol": "1.2e-8, 1.6e-4, 8.5e0, 3.5e3", "r²SCAN+rVV10": "1.0e0, 3.5e2, 2.8e5, 1.1e7", "RPBE": "2.8e-5, 8.0e-2, 7.1e2, 1.1e5", "fastest_over_slowest": "8.5e7, 2.2e6, 3.3e4, 3.2e3"}}, "routes_in_PBEsol": {"barrier for hopping, in the easiest direction": "Routes of this height span the whole plane. On the corrected potential one of them has 2 moves, of 3.1 and 3.1 Å, and advances by (-2.7, 4.7) Å."}, "sites_and_saddles_in_PBEsol": {"lowest site": {"place": "an hcp hollow (above an atom of the second layer)", "nearest_neighbours_A": "3 Ru at 2.31", "height_over_the_clean_slab's_outermost_atom_A": 1.21, "most_displaced_atom_of_the_slab": "Ru, by 0.17 Å", "adatom's_Bader_charge_e": 0.09, "adatom's_Hirshfeld_moment_muB": 1.47, "cell's_moment_muB": 1.36, "change_in_the_work_function_eV": -0.26, "atoms_around_the_adatom_A": "Co 0.00 0.00 0.00; Ru -1.49 -0.86 -1.54; Ru 0.00 1.72 -1.54; Ru 1.49 -0.86 -1.54; Ag 0.00 -3.10 -1.17; Ag 2.69 1.55 -1.17; Ag -2.69 1.55 -1.17; Ru 0.00 0.00 -3.62"}, "saddle of the hop": {"energy_over_the_lowest_site_eV": 1.219, "place": "0.5 Å from a bridge", "nearest_neighbours_A": "1 Ru at 2.19, 1 Ag at 2.50", "height_over_the_clean_slab's_outermost_atom_A": 1.58, "most_displaced_atom_of_the_slab": "Ag, by 0.09 Å", "adatom's_Bader_charge_e": 0.21, "adatom's_Hirshfeld_moment_muB": 1.99, "cell's_moment_muB": 2.14, "change_in_the_work_function_eV": -0.45, "adatom's_rough_share_of_the_motion_along_the_path": 0.96, "atoms_around_the_adatom_A": "Co 0.00 0.00 0.00; Ru -0.47 0.76 -2.00; Ag 0.95 -1.67 -1.59; Ru 2.22 0.70 -1.91; Ru -1.74 -1.60 -1.91; Ru 0.91 3.07 -1.95; Ru -3.14 0.75 -1.94; Ag -1.78 3.06 -1.57; Ru -0.43 -0.84 -4.03"}, "other site 1": {"energy_over_the_lowest_site_eV": 0.333, "place": "an fcc hollow (above no atom of the second layer)", "nearest_neighbours_A": "3 Ru at 2.32", "height_over_the_clean_slab's_outermost_atom_A": 1.27, "most_displaced_atom_of_the_slab": "Ru, by 0.18 Å", "adatom's_Bader_charge_e": 0.1, "adatom's_Hirshfeld_moment_muB": 1.77, "cell's_moment_muB": 2.15, "change_in_the_work_function_eV": -0.25, "atoms_around_the_adatom_A": "Co 0.00 0.00 0.00; Ru 0.00 -1.71 -1.56; Ru 1.48 0.86 -1.56; Ru -1.48 0.86 -1.56; Ag 2.69 -1.55 -1.21; Ag 0.00 3.10 -1.21; Ag -2.69 -1.55 -1.21; Ru 1.35 -0.78 -3.69; Ru -1.35 -0.78 -3.69; Ru 0.00 1.56 -3.69"}}, "clean_surface": {"work_function_eV": {"PBEsol": 5.09, "r²SCAN+rVV10": 5.05, "RPBE": 4.74}, "top_layer's_d_band_centre_from_the_Fermi_level_eV": {"PBEsol": {"Ag": -4.25, "Ru": -1.46}}, "largest_Hirshfeld_moment_of_an_atom_muB": {"PBEsol": 0.0, "r²SCAN+rVV10": 0.41, "RPBE": 0.0}}, "free_atom": {"moment_muB": {"PBEsol": 3.0, "r²SCAN+rVV10": 3.0, "RPBE": 3.0}}, "notes_on_the_results": {"doubts": ["The clean slab is magnetic in r²SCAN+rVV10 (up to 0.41 μB on an atom), but not in PBEsol and RPBE. That magnetism may be an error of the functional, which its values then carry."]}, "run_times": ["r²SCAN+rVV10 relaxation of a bulk metal in the DFT code (2 atoms): 12 s on 8 vCPUs (AMD EPYC).", "r²SCAN+rVV10 relaxation of a clean slab (64 atoms): 1,493 s on 16 vCPUs (AMD EPYC).", "PBEsol relaxation of a bulk metal in the DFT code (2 atoms): 8 s on 8 vCPUs (AMD EPYC).", "PBEsol relaxation of a clean slab, 2 runs (64 atoms): 67 to 329 s each on 16 vCPUs (AMD EPYC).", "search for sites and paths on the learned potential PET-OMat-S v1.0.0 (65 atoms): 196 s on 8 vCPUs (AMD EPYC).", "PBEsol single points that steer the search in the DFT code, 6 runs (65 atoms): 135 to 267 s each on 16 vCPUs (AMD EPYC, AMD EPYC 9755, Intel Xeon 6975P-C, Intel Xeon Platinum 8488C).", "search for sites and paths on the learned potential PET-OMat-S v1.0.0, corrected to the DFT points so far, 2 runs (65 atoms): 198 to 211 s each on 8 vCPUs (AMD EPYC).", "PBEsol points that settle a minimum, and its search for lower states, in the DFT code, 2 runs (65 atoms): 818 to 1,058 s each on 16 vCPUs (Intel Xeon).", "PBEsol points that settle a saddle, and its search for lower states, in the DFT code (65 atoms): 1,007 s on 16 vCPUs (Intel Xeon).", "PBEsol single point of a clean slab, with the search for lower states, in the DFT code (64 atoms): 274 s on 16 vCPUs (AMD EPYC).", "PBEsol states of a free atom in the DFT code (1 atoms): 26 s on 8 vCPUs (AMD EPYC).", "PBEsol single points for the adatom's vibrations in the DFT code, 2 runs (65 atoms): 539 to 830 s each on 16 vCPUs (AMD EPYC 9755, Intel Xeon).", "r²SCAN+rVV10 single point of a clean slab, with the search for lower states, in the DFT code (64 atoms): 2,480 s on 16 vCPUs (AMD EPYC).", "r²SCAN+rVV10 states of a free atom in the DFT code (1 atoms): 152 s on 8 vCPUs (AMD EPYC).", "r²SCAN+rVV10 points that settle a minimum, and its search for lower states, in the DFT code (65 atoms): 1,802 s on 16 vCPUs (Intel Xeon).", "r²SCAN+rVV10 points that settle a saddle, and its search for lower states, in the DFT code (65 atoms): 2,084 s on 16 vCPUs (AMD EPYC).", "RPBE relaxation of a bulk metal in the DFT code (2 atoms): 8 s on 8 vCPUs (AMD EPYC).", "RPBE relaxation of a clean slab, 2 runs (64 atoms): 116 to 306 s each on 16 vCPUs (AMD EPYC).", "RPBE single point of a clean slab, with the search for lower states, in the DFT code (64 atoms): 337 s on 16 vCPUs (AMD EPYC).", "RPBE states of a free atom in the DFT code (1 atoms): 30 s on 8 vCPUs (AMD EPYC).", "RPBE points that settle a minimum, and its search for lower states, in the DFT code (65 atoms): 306 s on 16 vCPUs (AMD EPYC).", "RPBE points that settle a saddle, and its search for lower states, in the DFT code (65 atoms): 858 s on 16 vCPUs (Intel Xeon)."]}